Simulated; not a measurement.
{"material": "amorphous Y₀.₉Nb₀.₁O₀.₉₇N₀.₄₂ on GaN", "family": "amorphous insulators on GaN and silicon carbide", "design": {"channel": "GaN", "host": "Y", "guest": "Nb", "share": 0.1, "nitrogen": 0.3}, "what": "one periodic stack of partly crystallised Y₀.₉Nb₀.₁O₀.₉₇N₀.₄₂ and GaN(0001), with two interfaces", "formula": "Ga120Nb4Y38H18N140O46", "method": "Quenched from the melt with the learned potential PET-MAD, and partly relaxed in r²SCAN with the channel's inner planes held. The barriers use this stack's line-up, HSE06 edges for the channel, and dielectric-dependent PBE0 edges for the vibrating glass. The channel is two mirrored halves, whose backs are capped with hydrogen and face each other across a gap.", "check_against_measurements": {"summary": "Barriers for holes were compared with 18 photoemission values from three groups, mostly of simple oxides on GaN. A change of insulator within one group's values was 0.63 eV off, against 1.03 eV for predicting no change, but among the metal oxides alone it was hardly better than predicting no change. Barriers for electrons failed the same check (1.6 eV off, no better than no change), and oxynitrides, the interface's own dipole and the other properties are unchecked.", "properties": {"barrier for holes": {"bar": "missed, with an error in a change of 0.63 eV, where 0.5 was allowed and predicting no change gives 1.03", "least_change_taken_as_resolved": "0.65 eV"}}, "failed": {"barrier for electrons": "an error in a change of 1.63 eV, against a bar of 0.50 and 1.60 for predicting no change"}}, "known_limit": "Against 12 measured cases on GaN and SiC, ten of this method's conduction edges were within about 0.8 eV, as often high as low. MgO's was about 3 eV too low, and that of an oxide of Al and Ti 1.5 eV too high. So a change in the barrier for electrons between insulators was no better than predicting none.", "caveats": ["By our own rule, a cell is partly crystallised if its cations' strongest Bragg peak is over half a perfect crystal's. Glassy ones have 0.15 to 0.4 of it, and some lie between.", "The hybrid's gaps of these glasses can miss those of real films by about 2 eV either way. Silica's is 9.9 eV against a measured 8.9 (Afanas'ev and Stesmans, 2000), and MgO's barriers on GaN are 2.3 eV for holes and 0.1 for electrons, against a measured 1.2 and 2.8 (Supardan and colleagues, 2019)."], "quench_ps": 13.8, "partly_crystallised": true, "strongest_bragg_peak_of_the_cations": 0.503, "barriers_ev": {"electrons": 0.731, "holes": 0.079}, "r2scan_gap_at_one_k_point_ev": 1.665, "largest_force_left_ev_angstrom": 0.067, "structure_from_learned_potential": {"lattice_angstrom": [[9.567, 5.524, 0.0], [-9.567, 5.524, 0.0], [0.0, 0.0, 46.589]], "sites_fractional": [["Ga", 0.9985, 0.4774, 0.606], ["Ga", 0.1447, 0.8141, 0.6042], ["Ga", 0.9994, 0.0138, 0.6055], ["Ga", 0.1901, 0.3381, 0.602], ["Ga", 0.3327, 0.6759, 0.602], ["Ga", 0.3321, 0.1472, 0.602], ["Ga", 0.4816, 0.4877, 0.6034], ["Ga", 0.6687, 0.8129, 0.6076], ["Ga", 0.5264, 0.0076, 0.6008], ["Ga", 0.6693, 0.3443, 0.6031], ["Ga", 0.8466, 0.6729, 0.5979], ["Ga", 0.8178, 0.1507, 0.6055], ["N", 0.157, 0.6551, 0.5896], ["N", 0.3343, 0.9798, 0.5899], ["N", 0.1743, 0.1642, 0.5886], ["N", 0.3354, 0.512, 0.5863], ["N", 0.51, 0.8313, 0.5897], ["N", 0.4948, 0.3261, 0.5899], ["N", 0.6633, 0.649, 0.5889], ["N", 0.8241, 0.9887, 0.5902], ["N", 0.6732, 0.1816, 0.5869], ["N", 0.842, 0.5, 0.5894], ["N", 0.0017, 0.8467, 0.587], ["N", 0.0017, 0.3145, 0.59], ["Ga", 0.1649, 0.6647, 0.5473], ["Ga", 0.3332, 0.9964, 0.5472], ["Ga", 0.1667, 0.1657, 0.5468], ["Ga", 0.3334, 0.5015, 0.5455], ["Ga", 0.5019, 0.8324, 0.5472], ["Ga", 0.4995, 0.3327, 0.547], ["Ga", 0.6652, 0.6652, 0.5468], ["Ga", 0.8321, 0.9983, 0.548], ["Ga", 0.6684, 0.1691, 0.5458], ["Ga", 0.8348, 0.4989, 0.5467], ["Ga", 0.0014, 0.8367, 0.5458], ["Ga", 0.9999, 0.3302, 0.5477], ["N", 0.0, 0.5, 0.5328], ["N", 0.1667, 0.8333, 0.5328], ["N", 0.0, 0.0, 0.5328], ["N", 0.1667, 0.3333, 0.5328], ["N", 0.3333, 0.6667, 0.5328], ["N", 0.3333, 0.1667, 0.5328], ["N", 0.5, 0.5, 0.5328], ["N", 0.6667, 0.8333, 0.5328], ["N", 0.5, 0.0, 0.5328], ["N", 0.6667, 0.3333, 0.5328], ["N", 0.8333, 0.6667, 0.5328], ["N", 0.8333, 0.1667, 0.5328], ["Ga", 0.0, 0.5, 0.4907], ["Ga", 0.1667, 0.8333, 0.4907], ["Ga", 0.0, 0.0, 0.4907], ["Ga", 0.1667, 0.3333, 0.4907], ["Ga", 0.3333, 0.6667, 0.4907], ["Ga", 0.3333, 0.1667, 0.4907], ["Ga", 0.5, 0.5, 0.4907], ["Ga", 0.6667, 0.8333, 0.4907], ["Ga", 0.5, 0.0, 0.4907], ["Ga", 0.6667, 0.3333, 0.4907], ["Ga", 0.8333, 0.6667, 0.4907], ["Ga", 0.8333, 0.1667, 0.4907], ["N", 0.1667, 0.6667, 0.477], ["N", 0.3333, 1.0, 0.477], ["N", 0.1667, 0.1667, 0.477], ["N", 0.3333, 0.5, 0.477], ["N", 0.5, 0.8333, 0.477], ["N", 0.5, 0.3333, 0.477], ["N", 0.6667, 0.6667, 0.477], ["N", 0.8333, 1.0, 0.477], ["N", 0.6667, 0.1667, 0.477], ["N", 0.8333, 0.5, 0.477], ["N", 0.0, 0.8333, 0.477], ["N", 1.0, 0.3333, 0.477], ["Ga", 0.1667, 0.6667, 0.435], ["Ga", 0.3333, 1.0, 0.435], ["Ga", 0.1667, 0.1667, 0.435], ["Ga", 0.3333, 0.5, 0.435], ["Ga", 0.5, 0.8333, 0.435], ["Ga", 0.5, 0.3333, 0.435], ["Ga", 0.6667, 0.6667, 0.435], ["Ga", 0.8333, 1.0, 0.435], ["Ga", 0.6667, 0.1667, 0.435], ["Ga", 0.8333, 0.5, 0.435], ["Ga", 0.0, 0.8333, 0.435], ["Ga", 1.0, 0.3333, 0.435], ["N", 0.0, 0.5, 0.4213], ["N", 0.1667, 0.8333, 0.4213], ["N", 0.0, 0.0, 0.4213], ["N", 0.1667, 0.3333, 0.4213], ["N", 0.3333, 0.6667, 0.4213], ["N", 0.3333, 0.1667, 0.4213], ["N", 0.5, 0.5, 0.4213], ["N", 0.6667, 0.8333, 0.4213], ["N", 0.5, 0.0, 0.4213], ["N", 0.6667, 0.3333, 0.4213], ["N", 0.8333, 0.6667, 0.4213], ["N", 0.8333, 0.1667, 0.4213], ["Ga", 0.0, 0.5, 0.3793], ["Ga", 0.1667, 0.8333, 0.3793], ["Ga", 0.0, 0.0, 0.3793], ["Ga", 0.1667, 0.3333, 0.3793], ["Ga", 0.3333, 0.6667, 0.3793], ["Ga", 0.3333, 0.1667, 0.3793], ["Ga", 0.5, 0.5, 0.3793], ["Ga", 0.6667, 0.8333, 0.3793], ["Ga", 0.5, 0.0, 0.3793], ["Ga", 0.6667, 0.3333, 0.3793], ["Ga", 0.8333, 0.6667, 0.3793], ["Ga", 0.8333, 0.1667, 0.3793], ["N", 0.1667, 0.6667, 0.3655], ["N", 0.3333, 1.0, 0.3655], ["N", 0.1667, 0.1667, 0.3655], ["N", 0.3333, 0.5, 0.3655], ["N", 0.5, 0.8333, 0.3655], ["N", 0.5, 0.3333, 0.3655], ["N", 0.6667, 0.6667, 0.3655], ["N", 0.8333, 1.0, 0.3655], ["N", 0.6667, 0.1667, 0.3655], ["N", 0.8333, 0.5, 0.3655], ["N", 0.0, 0.8333, 0.3655], ["N", 1.0, 0.3333, 0.3655], ["H", 0.3333, 1.0, 0.3436], ["H", 0.1667, 0.1667, 0.3436], ["H", 0.3333, 0.5, 0.3436], ["H", 0.5, 0.8333, 0.3436], ["H", 0.6667, 0.6667, 0.3436], ["H", 0.6667, 0.1667, 0.3436], ["H", 0.8333, 0.5, 0.3436], ["H", 0.0, 0.8333, 0.3436], ["H", 1.0, 0.3333, 0.3436], ["Ga", 0.0021, 0.5047, 0.0078], ["Ga", 0.1767, 0.8424, 0.0005], ["Ga", 0.0021, 0.0051, 0.9989], ["Ga", 0.1714, 0.3434, 0.9983], ["Ga", 0.338, 0.671, 0.9992], ["Ga", 0.3321, 0.176, 0.9985], ["Ga", 0.5061, 0.5051, 0.9971], ["Ga", 0.6666, 0.8364, 0.0083], ["Ga", 0.5011, 0.011, 0.9989], ["Ga", 0.6702, 0.3386, 0.9963], ["Ga", 0.8425, 0.6763, 0.9999], ["Ga", 0.8303, 0.1679, 0.9993], ["N", 0.1718, 0.6708, 0.0141], ["N", 0.3371, 0.0114, 0.0143], ["N", 0.1646, 0.1736, 0.0131], ["N", 0.3404, 0.5059, 0.013], ["N", 0.501, 0.8416, 0.0137], ["N", 0.5046, 0.3401, 0.0124], ["N", 0.6712, 0.6703, 0.0136], ["N", 0.8354, 0.0036, 0.0141], ["N", 0.6686, 0.1735, 0.0135], ["N", 0.8346, 0.5053, 0.0137], ["N", 0.0071, 0.8414, 0.0138], ["N", 0.0003, 0.3353, 0.0133], ["Ga", 0.1691, 0.669, 0.0567], ["Ga", 0.3343, 0.0026, 0.0556], ["Ga", 0.1672, 0.1676, 0.0551], ["Ga", 0.3347, 0.5002, 0.055], ["Ga", 0.4981, 0.8348, 0.0565], ["Ga", 0.5005, 0.3338, 0.0545], ["Ga", 0.6664, 0.6643, 0.0563], ["Ga", 0.836, 0.0023, 0.0566], ["Ga", 0.6665, 0.1679, 0.0551], ["Ga", 0.8308, 0.4996, 0.0562], ["Ga", 0.0013, 0.8348, 0.0555], ["Ga", 0.0005, 0.3317, 0.0562], ["N", 0.0, 0.5, 0.0695], ["N", 0.1667, 0.8333, 0.0695], ["N", 0.0, 0.0, 0.0695], ["N", 0.1667, 0.3333, 0.0695], ["N", 0.3333, 0.6667, 0.0695], ["N", 0.3333, 0.1667, 0.0695], ["N", 0.5, 0.5, 0.0695], ["N", 0.6667, 0.8333, 0.0695], ["N", 0.5, 0.0, 0.0695], ["N", 0.6667, 0.3333, 0.0695], ["N", 0.8333, 0.6667, 0.0695], ["N", 0.8333, 0.1667, 0.0695], ["Ga", 0.0, 0.5, 0.1115], ["Ga", 0.1667, 0.8333, 0.1115], ["Ga", 0.0, 0.0, 0.1115], ["Ga", 0.1667, 0.3333, 0.1115], ["Ga", 0.3333, 0.6667, 0.1115], ["Ga", 0.3333, 0.1667, 0.1115], ["Ga", 0.5, 0.5, 0.1115], ["Ga", 0.6667, 0.8333, 0.1115], ["Ga", 0.5, 0.0, 0.1115], ["Ga", 0.6667, 0.3333, 0.1115], ["Ga", 0.8333, 0.6667, 0.1115], ["Ga", 0.8333, 0.1667, 0.1115], ["N", 0.1667, 0.6667, 0.1252], ["N", 0.3333, 1.0, 0.1252], ["N", 0.1667, 0.1667, 0.1252], ["N", 0.3333, 0.5, 0.1252], ["N", 0.5, 0.8333, 0.1252], ["N", 0.5, 0.3333, 0.1252], ["N", 0.6667, 0.6667, 0.1252], ["N", 0.8333, 1.0, 0.1252], ["N", 0.6667, 0.1667, 0.1252], ["N", 0.8333, 0.5, 0.1252], ["N", 0.0, 0.8333, 0.1252], ["N", 1.0, 0.3333, 0.1252], ["Ga", 0.1667, 0.6667, 0.1672], ["Ga", 0.3333, 1.0, 0.1672], ["Ga", 0.1667, 0.1667, 0.1672], ["Ga", 0.3333, 0.5, 0.1672], ["Ga", 0.5, 0.8333, 0.1672], ["Ga", 0.5, 0.3333, 0.1672], ["Ga", 0.6667, 0.6667, 0.1672], ["Ga", 0.8333, 1.0, 0.1672], ["Ga", 0.6667, 0.1667, 0.1672], ["Ga", 0.8333, 0.5, 0.1672], ["Ga", 0.0, 0.8333, 0.1672], ["Ga", 1.0, 0.3333, 0.1672], ["N", 0.0, 0.5, 0.181], ["N", 0.1667, 0.8333, 0.181], ["N", 0.0, 0.0, 0.181], ["N", 0.1667, 0.3333, 0.181], ["N", 0.3333, 0.6667, 0.181], ["N", 0.3333, 0.1667, 0.181], ["N", 0.5, 0.5, 0.181], ["N", 0.6667, 0.8333, 0.181], ["N", 0.5, 0.0, 0.181], ["N", 0.6667, 0.3333, 0.181], ["N", 0.8333, 0.6667, 0.181], ["N", 0.8333, 0.1667, 0.181], ["Ga", 0.0, 0.5, 0.223], ["Ga", 0.1667, 0.8333, 0.223], ["Ga", 0.0, 0.0, 0.223], ["Ga", 0.1667, 0.3333, 0.223], ["Ga", 0.3333, 0.6667, 0.223], ["Ga", 0.3333, 0.1667, 0.223], ["Ga", 0.5, 0.5, 0.223], ["Ga", 0.6667, 0.8333, 0.223], ["Ga", 0.5, 0.0, 0.223], ["Ga", 0.6667, 0.3333, 0.223], ["Ga", 0.8333, 0.6667, 0.223], ["Ga", 0.8333, 0.1667, 0.223], ["N", 0.1667, 0.6667, 0.2367], ["N", 0.3333, 1.0, 0.2367], ["N", 0.1667, 0.1667, 0.2367], ["N", 0.3333, 0.5, 0.2367], ["N", 0.5, 0.8333, 0.2367], ["N", 0.5, 0.3333, 0.2367], ["N", 0.6667, 0.6667, 0.2367], ["N", 0.8333, 1.0, 0.2367], ["N", 0.6667, 0.1667, 0.2367], ["N", 0.8333, 0.5, 0.2367], ["N", 0.0, 0.8333, 0.2367], ["N", 1.0, 0.3333, 0.2367], ["H", 0.3333, 1.0, 0.2586], ["H", 0.1667, 0.1667, 0.2586], ["H", 0.3333, 0.5, 0.2586], ["H", 0.5, 0.8333, 0.2586], ["H", 0.6667, 0.6667, 0.2586], ["H", 0.6667, 0.1667, 0.2586], ["H", 0.8333, 0.5, 0.2586], ["H", 0.0, 0.8333, 0.2586], ["H", 1.0, 0.3333, 0.2586], ["O", 0.7842, 0.4329, 0.7945], ["Y", 0.246, 0.7964, 0.7743], ["Y", 0.7952, 0.9722, 0.9303], ["Y", 0.8275, 0.2949, 0.9282], ["Y", 0.528, 0.8193, 0.7338], ["Nb", 0.7921, 0.9626, 0.8216], ["O", 0.2013, 0.8444, 0.9622], ["Y", 0.8459, 0.4783, 0.7486], ["O", 0.3209, 0.1991, 0.9593], ["O", 0.4677, 0.4685, 0.6985], ["O", 0.3571, 0.3691, 0.8069], ["Y", 0.0955, 0.294, 0.6647], ["Y", 0.7009, 0.3779, 0.8652], ["O", 0.8425, 0.2971, 0.8552], ["N", 0.4486, 0.2637, 0.7496], ["O", 0.674, 0.3911, 0.6443], ["O", 0.8785, 0.5044, 0.9054], ["N", 0.1206, 0.5689, 0.8619], ["N", 0.3346, 0.3994, 0.6383], ["O", 0.8238, 0.1491, 0.9607], ["Y", 0.152, 0.4816, 0.7375], ["N", 0.9343, 0.1581, 0.9042], ["O", 0.1592, 0.0353, 0.9081], ["O", 0.3392, 0.0998, 0.6413], ["O", 0.5524, 0.1532, 0.6887], ["N", 0.9115, 0.5601, 0.6997], ["O", 0.3335, 0.7163, 0.6426], ["O", 0.412, 0.9347, 0.8717], ["O", 0.8469, 0.6007, 0.8533], ["O", 0.531, 0.8322, 0.6886], ["Y", 0.8744, 0.3012, 0.807], ["N", 0.277, 0.173, 0.6988], ["O", 0.9114, 0.046, 0.7834], ["Nb", 0.0255, 0.6469, 0.8786], ["O", 0.2063, 0.1413, 0.8458], ["N", 0.6704, 0.0686, 0.6391], ["Nb", 0.3413, 0.318, 0.7268], ["O", 0.0849, 0.3429, 0.8173], ["N", 0.0051, 0.0674, 0.6454], ["O", 0.8611, 0.6916, 0.9608], ["O", 0.3887, 0.6795, 0.903], ["O", 0.6399, 0.223, 0.9013], ["O", 0.8437, 0.8103, 0.9011], ["Y", 0.3972, 0.0727, 0.722], ["Y", 0.1391, 0.1893, 0.8021], ["Y", 0.1326, 0.9744, 0.6651], ["O", 0.5348, 0.5326, 0.9574], ["N", 0.6943, 0.0847, 0.8176], ["Y", 0.6924, 0.6897, 0.8636], ["O", 0.5875, 0.4837, 0.8886], ["Y", 0.0283, 0.7684, 0.721], ["N", 0.8164, 0.8016, 0.8196], ["O", 0.2485, 0.3575, 0.8953], ["O", 0.2114, 0.5049, 0.6919], ["N", 0.611, 0.8381, 0.7867], ["Y", 0.0244, 0.9849, 0.8722], ["O", 0.4673, 0.9628, 0.7554], ["O", 0.5968, 0.5743, 0.7767], ["Y", 0.4838, 0.182, 0.9365], ["O", 0.8978, 0.6992, 0.7612], ["Y", 0.3849, 0.3568, 0.8567], ["Y", 0.7116, 0.5399, 0.9321], ["N", 0.9894, 0.4124, 0.6453], ["Y", 0.8214, 0.6425, 0.6637], ["Y", 0.9277, 0.1396, 0.7396], ["Y", 0.6414, 0.0562, 0.8735], ["Y", 0.9646, 0.7266, 0.8128], ["Y", 0.3617, 0.7175, 0.8599], ["O", 0.1772, 0.3731, 0.9593], ["O", 0.4683, 0.5947, 0.8443], ["Y", 0.4415, 0.6127, 0.6667], ["O", 0.9111, 0.3173, 0.7547], ["N", 0.3774, 0.8314, 0.8143], ["Y", 0.0466, 0.3209, 0.8665], ["O", 0.3615, 0.6849, 0.9606], ["O", 0.1461, 0.754, 0.9084], ["Y", 0.118, 0.6236, 0.6677], ["O", 0.3477, 0.6453, 0.7565], ["O", 0.4874, 0.0219, 0.9599], ["N", 0.1682, 0.2874, 0.7471], ["N", 0.6717, 0.7396, 0.6467], ["Y", 0.4504, 0.301, 0.6638], ["O", 0.9263, 0.8432, 0.6904], ["Y", 0.7943, 0.9439, 0.673], ["Y", 0.7747, 0.2758, 0.6681], ["Y", 0.3081, 0.0075, 0.8379], ["Y", 0.361, 0.5236, 0.9323], ["Y", 0.4565, 0.9479, 0.6632], ["O", 0.9897, 0.0014, 0.9591], ["Y", 0.3714, 0.8349, 0.9294], ["O", 0.073, 0.6136, 0.7555], ["O", 0.8989, 0.1815, 0.6924], ["O", 0.9495, 0.0961, 0.8418], ["Y", 0.5459, 0.3592, 0.7934], ["Y", 0.135, 0.1952, 0.9312], ["O", 0.6731, 0.8818, 0.8557], ["Nb", 0.5423, 0.9566, 0.7947], ["O", 0.6076, 0.9511, 0.9146], ["N", 0.2417, 0.8681, 0.6976], ["N", 0.0284, 0.7465, 0.6401], ["N", 0.5075, 0.2549, 0.8382], ["Y", 0.7723, 0.7894, 0.768], ["N", 0.6826, 0.3485, 0.9559], ["O", 0.0871, 0.8297, 0.8554], ["Y", 0.0479, 0.8501, 0.9366], ["N", 0.1682, 0.9169, 0.7958], ["O", 0.7556, 0.9097, 0.7298], ["Y", 0.4338, 0.5927, 0.7966]]}, "structure_after_r2scan": {"lattice_angstrom": [[9.567, 5.524, 0.0], [-9.567, 5.524, 0.0], [0.0, 0.0, 46.589]], "sites_fractional": [["Ga", 0.9906, 0.4712, 0.605], ["Ga", 0.1425, 0.8123, 0.603], ["Ga", 0.9944, 0.0108, 0.605], ["Ga", 0.19, 0.3365, 0.6023], ["Ga", 0.3284, 0.6734, 0.6017], ["Ga", 0.326, 0.1428, 0.6016], ["Ga", 0.4845, 0.4895, 0.6031], ["Ga", 0.6628, 0.8078, 0.6073], ["Ga", 0.5256, 0.0055, 0.6018], ["Ga", 0.6651, 0.3418, 0.6028], ["Ga", 0.8546, 0.6732, 0.6007], ["Ga", 0.8151, 0.1488, 0.6054], ["N", 0.1527, 0.6516, 0.5892], ["N", 0.3337, 0.9781, 0.5901], ["N", 0.1705, 0.1619, 0.5884], ["N", 0.3362, 0.5116, 0.5866], ["N", 0.5059, 0.8283, 0.5896], ["N", 0.4901, 0.3233, 0.59], ["N", 0.6679, 0.6487, 0.5894], ["N", 0.8191, 0.9861, 0.59], ["N", 0.6715, 0.1801, 0.587], ["N", 0.8377, 0.4964, 0.589], ["N", 0.0022, 0.8476, 0.5866], ["N", 0.0017, 0.3123, 0.5899], ["Ga", 0.1643, 0.6641, 0.547], ["Ga", 0.3333, 0.9959, 0.5473], ["Ga", 0.1661, 0.1654, 0.5468], ["Ga", 0.3336, 0.5016, 0.5456], ["Ga", 0.5017, 0.8323, 0.5473], ["Ga", 0.4989, 0.3323, 0.547], ["Ga", 0.6669, 0.6651, 0.5473], ["Ga", 0.8312, 0.9979, 0.5479], ["Ga", 0.6683, 0.1691, 0.5459], ["Ga", 0.8343, 0.4992, 0.5469], ["Ga", 0.0007, 0.8364, 0.5457], ["Ga", 0.0, 0.3297, 0.5478], ["N", 0.0, 0.5, 0.5328], ["N", 0.1667, 0.8333, 0.5328], ["N", 0.0, 0.0, 0.5328], ["N", 0.1667, 0.3333, 0.5328], ["N", 0.3333, 0.6667, 0.5328], ["N", 0.3333, 0.1667, 0.5328], ["N", 0.5, 0.5, 0.5328], ["N", 0.6667, 0.8333, 0.5328], ["N", 0.5, 0.0, 0.5328], ["N", 0.6667, 0.3333, 0.5328], ["N", 0.8333, 0.6667, 0.5328], ["N", 0.8333, 0.1667, 0.5328], ["Ga", 0.0, 0.5, 0.4907], ["Ga", 0.1667, 0.8333, 0.4907], ["Ga", 0.0, 0.0, 0.4907], ["Ga", 0.1667, 0.3333, 0.4907], ["Ga", 0.3333, 0.6667, 0.4907], ["Ga", 0.3333, 0.1667, 0.4907], ["Ga", 0.5, 0.5, 0.4907], ["Ga", 0.6667, 0.8333, 0.4907], ["Ga", 0.5, 0.0, 0.4907], ["Ga", 0.6667, 0.3333, 0.4907], ["Ga", 0.8333, 0.6667, 0.4907], ["Ga", 0.8333, 0.1667, 0.4907], ["N", 0.1667, 0.6667, 0.477], ["N", 0.3333, 1.0, 0.477], ["N", 0.1667, 0.1667, 0.477], ["N", 0.3333, 0.5, 0.477], ["N", 0.5, 0.8333, 0.477], ["N", 0.5, 0.3333, 0.477], ["N", 0.6667, 0.6667, 0.477], ["N", 0.8333, 1.0, 0.477], ["N", 0.6667, 0.1667, 0.477], ["N", 0.8333, 0.5, 0.477], ["N", 0.0, 0.8333, 0.477], ["N", 1.0, 0.3333, 0.477], ["Ga", 0.1667, 0.6667, 0.435], ["Ga", 0.3333, 1.0, 0.435], ["Ga", 0.1667, 0.1667, 0.435], ["Ga", 0.3333, 0.5, 0.435], ["Ga", 0.5, 0.8333, 0.435], ["Ga", 0.5, 0.3333, 0.435], ["Ga", 0.6667, 0.6667, 0.435], ["Ga", 0.8333, 1.0, 0.435], ["Ga", 0.6667, 0.1667, 0.435], ["Ga", 0.8333, 0.5, 0.435], ["Ga", 0.0, 0.8333, 0.435], ["Ga", 1.0, 0.3333, 0.435], ["N", 0.0, 0.5, 0.4213], ["N", 0.1667, 0.8333, 0.4213], ["N", 0.0, 0.0, 0.4213], ["N", 0.1667, 0.3333, 0.4213], ["N", 0.3333, 0.6667, 0.4213], ["N", 0.3333, 0.1667, 0.4213], ["N", 0.5, 0.5, 0.4213], ["N", 0.6667, 0.8333, 0.4213], ["N", 0.5, 0.0, 0.4213], ["N", 0.6667, 0.3333, 0.4213], ["N", 0.8333, 0.6667, 0.4213], ["N", 0.8333, 0.1667, 0.4213], ["Ga", 0.0, 0.5, 0.3793], ["Ga", 0.1667, 0.8333, 0.3793], ["Ga", 0.0, 0.0, 0.3793], ["Ga", 0.1667, 0.3333, 0.3793], ["Ga", 0.3333, 0.6667, 0.3793], ["Ga", 0.3333, 0.1667, 0.3793], ["Ga", 0.5, 0.5, 0.3793], ["Ga", 0.6667, 0.8333, 0.3793], ["Ga", 0.5, 0.0, 0.3793], ["Ga", 0.6667, 0.3333, 0.3793], ["Ga", 0.8333, 0.6667, 0.3793], ["Ga", 0.8333, 0.1667, 0.3793], ["N", 0.1667, 0.6667, 0.3655], ["N", 0.3333, 1.0, 0.3655], ["N", 0.1667, 0.1667, 0.3655], ["N", 0.3333, 0.5, 0.3655], ["N", 0.5, 0.8333, 0.3655], ["N", 0.5, 0.3333, 0.3655], ["N", 0.6667, 0.6667, 0.3655], ["N", 0.8333, 1.0, 0.3655], ["N", 0.6667, 0.1667, 0.3655], ["N", 0.8333, 0.5, 0.3655], ["N", 0.0, 0.8333, 0.3655], ["N", 1.0, 0.3333, 0.3655], ["H", 0.3333, 1.0, 0.3436], ["H", 0.1667, 0.1667, 0.3436], ["H", 0.3333, 0.5, 0.3436], ["H", 0.5, 0.8333, 0.3436], ["H", 0.6667, 0.6667, 0.3436], ["H", 0.6667, 0.1667, 0.3436], ["H", 0.8333, 0.5, 0.3436], ["H", 0.0, 0.8333, 0.3436], ["H", 1.0, 0.3333, 0.3436], ["Ga", 0.0007, 0.5047, 0.0073], ["Ga", 0.1738, 0.8421, 0.9997], ["Ga", 0.9992, 0.0046, 0.9986], ["Ga", 0.1692, 0.3427, 0.9981], ["Ga", 0.3358, 0.6702, 0.9991], ["Ga", 0.3286, 0.1748, 0.998], ["Ga", 0.5038, 0.5047, 0.997], ["Ga", 0.6649, 0.8359, 0.0079], ["Ga", 0.4987, 0.0108, 0.9986], ["Ga", 0.6675, 0.3382, 0.9958], ["Ga", 0.8407, 0.6755, 0.9997], ["Ga", 0.8283, 0.1676, 0.9986], ["N", 0.17, 0.6712, 0.014], ["N", 0.3344, 0.0105, 0.014], ["N", 0.1623, 0.173, 0.013], ["N", 0.3384, 0.5053, 0.0131], ["N", 0.4994, 0.8413, 0.0136], ["N", 0.5015, 0.339, 0.0123], ["N", 0.6694, 0.6699, 0.0136], ["N", 0.8333, 0.0038, 0.014], ["N", 0.667, 0.1731, 0.0132], ["N", 0.833, 0.5047, 0.0136], ["N", 0.005, 0.8414, 0.0136], ["N", 0.9984, 0.335, 0.0132], ["Ga", 0.1688, 0.6691, 0.0563], ["Ga", 0.3338, 0.0025, 0.0553], ["Ga", 0.1669, 0.1675, 0.0548], ["Ga", 0.3345, 0.5, 0.0548], ["Ga", 0.4979, 0.835, 0.0562], ["Ga", 0.5, 0.3335, 0.0542], ["Ga", 0.6663, 0.6643, 0.0561], ["Ga", 0.8358, 0.0024, 0.0563], ["Ga", 0.6662, 0.1679, 0.0548], ["Ga", 0.8305, 0.4995, 0.056], ["Ga", 0.0012, 0.835, 0.0552], ["Ga", 0.0002, 0.3316, 0.0559], ["N", 0.0, 0.5, 0.0695], ["N", 0.1667, 0.8333, 0.0695], ["N", 0.0, 0.0, 0.0695], ["N", 0.1667, 0.3333, 0.0695], ["N", 0.3333, 0.6667, 0.0695], ["N", 0.3333, 0.1667, 0.0695], ["N", 0.5, 0.5, 0.0695], ["N", 0.6667, 0.8333, 0.0695], ["N", 0.5, 0.0, 0.0695], ["N", 0.6667, 0.3333, 0.0695], ["N", 0.8333, 0.6667, 0.0695], ["N", 0.8333, 0.1667, 0.0695], ["Ga", 0.0, 0.5, 0.1115], ["Ga", 0.1667, 0.8333, 0.1115], ["Ga", 0.0, 0.0, 0.1115], ["Ga", 0.1667, 0.3333, 0.1115], ["Ga", 0.3333, 0.6667, 0.1115], ["Ga", 0.3333, 0.1667, 0.1115], ["Ga", 0.5, 0.5, 0.1115], ["Ga", 0.6667, 0.8333, 0.1115], ["Ga", 0.5, 0.0, 0.1115], ["Ga", 0.6667, 0.3333, 0.1115], ["Ga", 0.8333, 0.6667, 0.1115], ["Ga", 0.8333, 0.1667, 0.1115], ["N", 0.1667, 0.6667, 0.1252], ["N", 0.3333, 1.0, 0.1252], ["N", 0.1667, 0.1667, 0.1252], ["N", 0.3333, 0.5, 0.1252], ["N", 0.5, 0.8333, 0.1252], ["N", 0.5, 0.3333, 0.1252], ["N", 0.6667, 0.6667, 0.1252], ["N", 0.8333, 1.0, 0.1252], ["N", 0.6667, 0.1667, 0.1252], ["N", 0.8333, 0.5, 0.1252], ["N", 0.0, 0.8333, 0.1252], ["N", 1.0, 0.3333, 0.1252], ["Ga", 0.1667, 0.6667, 0.1672], ["Ga", 0.3333, 1.0, 0.1672], ["Ga", 0.1667, 0.1667, 0.1672], ["Ga", 0.3333, 0.5, 0.1672], ["Ga", 0.5, 0.8333, 0.1672], ["Ga", 0.5, 0.3333, 0.1672], ["Ga", 0.6667, 0.6667, 0.1672], ["Ga", 0.8333, 1.0, 0.1672], ["Ga", 0.6667, 0.1667, 0.1672], ["Ga", 0.8333, 0.5, 0.1672], ["Ga", 0.0, 0.8333, 0.1672], ["Ga", 1.0, 0.3333, 0.1672], ["N", 0.0, 0.5, 0.181], ["N", 0.1667, 0.8333, 0.181], ["N", 0.0, 0.0, 0.181], ["N", 0.1667, 0.3333, 0.181], ["N", 0.3333, 0.6667, 0.181], ["N", 0.3333, 0.1667, 0.181], ["N", 0.5, 0.5, 0.181], ["N", 0.6667, 0.8333, 0.181], ["N", 0.5, 0.0, 0.181], ["N", 0.6667, 0.3333, 0.181], ["N", 0.8333, 0.6667, 0.181], ["N", 0.8333, 0.1667, 0.181], ["Ga", 0.0, 0.5, 0.223], ["Ga", 0.1667, 0.8333, 0.223], ["Ga", 0.0, 0.0, 0.223], ["Ga", 0.1667, 0.3333, 0.223], ["Ga", 0.3333, 0.6667, 0.223], ["Ga", 0.3333, 0.1667, 0.223], ["Ga", 0.5, 0.5, 0.223], ["Ga", 0.6667, 0.8333, 0.223], ["Ga", 0.5, 0.0, 0.223], ["Ga", 0.6667, 0.3333, 0.223], ["Ga", 0.8333, 0.6667, 0.223], ["Ga", 0.8333, 0.1667, 0.223], ["N", 0.1667, 0.6667, 0.2367], ["N", 0.3333, 1.0, 0.2367], ["N", 0.1667, 0.1667, 0.2367], ["N", 0.3333, 0.5, 0.2367], ["N", 0.5, 0.8333, 0.2367], ["N", 0.5, 0.3333, 0.2367], ["N", 0.6667, 0.6667, 0.2367], ["N", 0.8333, 1.0, 0.2367], ["N", 0.6667, 0.1667, 0.2367], ["N", 0.8333, 0.5, 0.2367], ["N", 0.0, 0.8333, 0.2367], ["N", 1.0, 0.3333, 0.2367], ["H", 0.3333, 1.0, 0.2586], ["H", 0.1667, 0.1667, 0.2586], ["H", 0.3333, 0.5, 0.2586], ["H", 0.5, 0.8333, 0.2586], ["H", 0.6667, 0.6667, 0.2586], ["H", 0.6667, 0.1667, 0.2586], ["H", 0.8333, 0.5, 0.2586], ["H", 0.0, 0.8333, 0.2586], ["H", 1.0, 0.3333, 0.2586], ["O", 0.742, 0.3878, 0.7904], ["Y", 0.2276, 0.7742, 0.7734], ["Y", 0.7837, 0.9681, 0.9297], ["Y", 0.8143, 0.2919, 0.9275], ["Y", 0.5155, 0.8116, 0.7335], ["Nb", 0.7764, 0.9581, 0.8192], ["O", 0.1912, 0.8423, 0.9614], ["Y", 0.8291, 0.4629, 0.7476], ["O", 0.3125, 0.195, 0.959], ["O", 0.4483, 0.4535, 0.6979], ["O", 0.3375, 0.369, 0.8079], ["Y", 0.0766, 0.2819, 0.6638], ["Y", 0.6826, 0.3693, 0.8644], ["O", 0.8187, 0.2834, 0.8532], ["N", 0.42, 0.2448, 0.7493], ["O", 0.6581, 0.3814, 0.6442], ["O", 0.8622, 0.4993, 0.9047], ["N", 0.0949, 0.5644, 0.8615], ["N", 0.3153, 0.3879, 0.6385], ["O", 0.8189, 0.1494, 0.96], ["Y", 0.1362, 0.4694, 0.7356], ["N", 0.9208, 0.147, 0.902], ["O", 0.1393, 0.0337, 0.9066], ["O", 0.3184, 0.0889, 0.6409], ["O", 0.5308, 0.1402, 0.6886], ["N", 0.8898, 0.5474, 0.6984], ["O", 0.3165, 0.7073, 0.6422], ["O", 0.4002, 0.9257, 0.8685], ["O", 0.8273, 0.5934, 0.8514], ["O", 0.5151, 0.8232, 0.6884], ["Y", 0.847, 0.2716, 0.8041], ["N", 0.254, 0.1584, 0.6979], ["O", 0.8887, 0.0815, 0.7844], ["Nb", 0.0062, 0.6461, 0.8785], ["O", 0.1845, 0.1413, 0.8458], ["N", 0.6523, 0.0581, 0.6387], ["Nb", 0.3191, 0.3024, 0.726], ["O", 0.0689, 0.3563, 0.8157], ["N", 0.9876, 0.0556, 0.645], ["O", 0.8571, 0.6882, 0.9609], ["O", 0.3656, 0.6716, 0.9032], ["O", 0.6275, 0.2142, 0.9008], ["O", 0.8294, 0.7941, 0.9033], ["Y", 0.3759, 0.0584, 0.722], ["Y", 0.1207, 0.2005, 0.8019], ["Y", 0.1135, 0.9642, 0.6651], ["O", 0.5291, 0.5331, 0.9575], ["N", 0.6558, 0.0571, 0.8203], ["Y", 0.6817, 0.6832, 0.8626], ["O", 0.5747, 0.4804, 0.8891], ["Y", 0.0091, 0.7526, 0.7202], ["N", 0.8078, 0.8028, 0.8155], ["O", 0.2342, 0.357, 0.8955], ["O", 0.1907, 0.4924, 0.6901], ["N", 0.6064, 0.836, 0.785], ["Y", 0.9954, 0.9893, 0.8717], ["O", 0.4466, 0.9464, 0.7556], ["O", 0.571, 0.5557, 0.7755], ["Y", 0.4779, 0.1827, 0.9364], ["O", 0.888, 0.6872, 0.7621], ["Y", 0.3688, 0.356, 0.8568], ["Y", 0.7055, 0.5459, 0.9311], ["N", 0.9685, 0.3995, 0.6443], ["Y", 0.7974, 0.6266, 0.6636], ["Y", 0.9109, 0.1292, 0.7379], ["Y", 0.6307, 0.0463, 0.8729], ["Y", 0.9601, 0.7328, 0.8131], ["Y", 0.3347, 0.704, 0.8598], ["O", 0.1711, 0.3714, 0.9594], ["O", 0.4608, 0.5961, 0.845], ["Y", 0.4209, 0.6003, 0.6666], ["O", 0.8964, 0.309, 0.7514], ["N", 0.356, 0.7713, 0.8112], ["Y", 0.0246, 0.3187, 0.8642], ["O", 0.3548, 0.6826, 0.9607], ["O", 0.1343, 0.7541, 0.9074], ["Y", 0.0955, 0.6092, 0.6663], ["O", 0.335, 0.631, 0.7537], ["O", 0.4808, 0.0218, 0.9599], ["N", 0.149, 0.2745, 0.7462], ["N", 0.6503, 0.7275, 0.6465], ["Y", 0.4318, 0.2891, 0.6635], ["O", 0.9071, 0.8283, 0.6898], ["Y", 0.774, 0.9292, 0.6732], ["Y", 0.7544, 0.2616, 0.6678], ["Y", 0.2872, 0.0103, 0.84], ["Y", 0.3527, 0.5207, 0.9318], ["Y", 0.4367, 0.9344, 0.6631], ["O", 0.9798, 0.9996, 0.959], ["Y", 0.3593, 0.8304, 0.9296], ["O", 0.0573, 0.6005, 0.7525], ["O", 0.8798, 0.1686, 0.691], ["O", 0.9391, 0.1046, 0.8382], ["Y", 0.5182, 0.3432, 0.7924], ["Y", 0.1224, 0.1943, 0.9301], ["O", 0.7035, 0.8927, 0.8585], ["Nb", 0.5139, 0.93, 0.7957], ["O", 0.593, 0.9409, 0.9148], ["N", 0.2204, 0.8551, 0.6962], ["N", 0.9985, 0.7265, 0.6374], ["N", 0.4856, 0.2509, 0.8389], ["Y", 0.7429, 0.7562, 0.7667], ["N", 0.6769, 0.3482, 0.9555], ["O", 0.0623, 0.8308, 0.8563], ["Y", 0.0371, 0.8505, 0.9353], ["N", 0.1718, 0.9063, 0.7977], ["O", 0.7436, 0.8974, 0.7291], ["Y", 0.4135, 0.59, 0.797]]}, "definitions": "The barrier for holes is the channel's valence edge less the insulator's, and that for electrons is the insulator's conduction edge less the channel's. By our own rule, the glass's valence edge passes over one filled level for every 20 anions, which in oxides usually puts it 0.2 to 0.7 eV under the highest, and with nitrogen can put it further. Its conduction edge passes over up to as many empty levels that are spread over fewer than ten atoms.", "run_times": ["r²SCAN and HSE06 on the channel's crystal (4 atoms): 11 s on 16 vCPUs (Intel Xeon).", "melt, quench and vibrations of the glass with PET-MAD, 6 runs (98 atoms): 1,819 to 2,368 s each on 4 vCPUs (AMD EPYC).", "r²SCAN relaxation of the glass in the DFT code, 6 runs (98 atoms): 148 to 951 s each on 16 vCPUs (Intel Xeon).", "levels of the glass in the DFT code, once with HSE06 and twice with dielectric-dependent PBE0, 6 runs (98 atoms): 269 to 568 s each on 16 vCPUs (Intel Xeon).", "melt and quench of the insulator on the channel with PET-MAD, 10 runs (276 atoms): 1,050 to 1,590 s each on 16 vCPUs (AMD EPYC).", "r²SCAN relaxation of the stack in the DFT code, 10 runs (366 atoms): 357 to 1,504 s each on 16 vCPUs (AMD EPYC, Intel Xeon)."]}